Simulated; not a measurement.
{"property": "binding energies and charge levels of a defect pair", "host": "β-Ga₂O₃", "formula": "Ga2O3", "space_group": "C2/m", "defect": "Cl on a site of O next to Hf on a site of Ga", "symbol": "Cl_O–Hf_Ga", "method": "The defects' values and the gaps are calculated by DFT, and not measured. The main ones are the hybrid HSE06's, with PBE0's and r²SCAN's beside them where those were obtained. The program is the DFT code, a plane-wave PAW code, at 420 eV, with one mean-value k-point in each supercell. In every functional the cell is held at r²SCAN's lattice, and the host's sites and the distances between them are r²SCAN's. At each charge r²SCAN relaxed many starts in the small cell (sites, bonds made or broken, spins and random moves), and the best of those in the main cell. HSE06 then relaxed the best few at the charges that might be stable, with further starts where a carrier might settle on one atom. PBE0, whose gap is wider, relaxed HSE06's lowest states again. Charged cells have Kumagai and Oba's correction (Phys. Rev. B 89, 195205), by our own code, with the static permittivity. Band edges are the perfect crystal's in the same functional, a hybrid's from a coarse mesh plus r²SCAN's change to a fine one, and they aren't shifted to the measured gap. As a check of the size, r²SCAN's lowest structures were relaxed again in the large cell. There is no spin–orbit coupling, dispersion term or vibrational energy. Each run's spin is collinear and fixed. Open shells with no net spin were tried only on dangling bonds in a covalent crystal, or where some moments had turned over by themselves. Holes on separate anions were mostly tried only with parallel spins, so their net spin is undecided.", "known_error": "Against 60 measured levels of pairs, most of them in Si and none a deep one in an oxide, this method's HSE06 missed by 0.09 eV on average and by at most 0.42, so close levels or spins may be in the wrong order, and 14 of the 60 came out metastable or at or beyond a band's edge. Against 18 measured binding energies HSE06 missed by 0.21 eV on average and by at most 0.74, nearly always binding too strongly. Other functionals' values weren't checked against measurements. Levels in wide-gap oxides and nitrides are probably less sure, since they move with the share of exact exchange. The large cell moved about 95% of r²SCAN's levels and bindings by 0.09 eV or less, though it tends to move a layered host's further. Searching 61 defects again, with three times the random moves, found a lower state in HSE06 for 5 of them, by 0.2 to 0.5 eV, and at 7 of 183 stable charges.", "definitions": "The two parts are nearest neighbours of their kinds of site, and an interstitial lies beside its partner or on an atom beside it. A binding energy is the separate parts' energy less the pair's, so it's positive where they attract. At a fixed charge the parts share it in the cheapest way that their counted states allow, which may leave a hole (h⁺) or an electron (e⁻) to the crystal. At a given Fermi level each has its own stable charge, and electrons come and go at that level. A neutral defect is the lowest of its neutral state and its charged ones with their carriers given to the crystal, at the band's edge or self-trapped. Each charge has the lowest sites, shape and spin that were found for it, so a level may join states on unlike sites. Levels are thermodynamic. Stable charges, structures and unlabelled values are HSE06's. A level at or just beyond an edge is of a localised state, and may lie inside the real gap, above all where HSE06's is too narrow. Another functional's values are for the same charges, from its own valence band, and may lie outside its own gap. They're left out where no such state was obtained in it, or its lowest isn't counted. A state isn't counted if a carrier has over 30% of its weight spread on the far half of the atoms, so shallow, hydrogen-like levels are missing, and such a donor or acceptor shows as charged across the gap. Nor is one in which the host breaks down at an extreme charge, by joining its anions with more holes than the parts bring or by further atoms leaving their sites, though most that have a milder charge's shape do count, as do most pairs with v_O at +2. Such states weren't searched in full. A state's energy is its cell's less the perfect cell's, with its electrons exchanged at the valence band's top and no reservoir for its atoms. Its nearest atoms are in Å from its middle. An atom's moment is the spin in its share of the cell, which can be a neighbour's dangling bond's. A small v is a vacancy.", "notes_with_values_in_HSE06_unless_they_name_another_method": ["Some of these results are doubtful; see the notes after them."], "band_gap_eV": {"HSE06": 4.18, "PBE0": 4.9, "r2SCAN": 3.03}, "binding_energies": {"at_fixed_charge": [{"reaction": "Cl_O(+1) + Hf_Ga(+1) → Cl_O–Hf_Ga(+2)", "binding_eV": {"HSE06": -0.89, "PBE0": -0.89, "r2SCAN": -0.87, "r2SCAN_in_the_large_cell": -0.85}}], "by_fermi_level_in_HSE06": [{"fermi_level": "the host's own trapped hole's", "reaction": "Cl_O(+1) + Hf_Ga(+1) → Cl_O–Hf_Ga(+2)", "binding_eV": {"HSE06": -0.89}}, {"fermi_level": "mid-gap", "reaction": "Cl_O(+1) + Hf_Ga(+1) → Cl_O–Hf_Ga(+2)", "binding_eV": {"HSE06": -0.89}}, {"fermi_level": "the conduction band's bottom", "reaction": "Cl_O(+1) + Hf_Ga(+1) → Cl_O–Hf_Ga(+2)", "binding_eV": {"HSE06": -0.89}}], "between_neutral_defects_in_HSE06": {"binding_eV": {"HSE06": -0.89}, "with_their_carriers_in_the_crystal": ["Cl_O–Hf_Ga(+2)", "Cl_O(+1)", "Hf_Ga(+1)"]}, "further_apart_in_r2SCAN": {"charge": 2, "about": "Some pairings beyond nearest neighbours, on the nearest pair's kinds of site, each relaxed once at its spin, with no search. A negative energy means that it's bound more strongly.", "pairings": [{"sites_apart_Å": 3.53, "energy_above_the_nearest_pair_eV": {"r2SCAN": -0.58}}, {"sites_apart_Å": 3.65, "energy_above_the_nearest_pair_eV": {"r2SCAN": -0.67}}, {"sites_apart_Å": 4.4, "energy_above_the_nearest_pair_eV": {"r2SCAN": -0.43}}]}}, "stable_charges_in_HSE06": [2], "charge_transition_levels": [], "levels_at_or_just_beyond_an_edge_in_HSE06": [{"transition": "(+2/0)", "above_valence_band_eV": {"HSE06": 4.45, "r2SCAN": 3.52}, "below_conduction_band_in_HSE06_eV": -0.27}], "parts_alone": {"Cl_O": {"stable_charges_in_HSE06": [1], "charge_transition_levels": []}, "Hf_Ga": {"stable_charges_in_HSE06": [1], "charge_transition_levels": []}}, "states": [{"method": "HSE06", "charge": 2, "stable_for_fermi_levels_eV": [0.0, 4.18], "net_spin_μB": 0, "structure": "One Cl lies 0.41 Å from a 3-fold site of O, with 2 Ga at 2.32 to 2.42 Å, 1 Hf at 2.51 Å and 7 O at 2.80 to 2.99 Å. One Hf lies on a 6-fold site of Ga, with 5 O at 1.98 to 2.13 Å and 1 Cl at 2.51 Å. Those two atoms are 2.51 Å apart.", "energy_eV": {"HSE06": -12460.193}, "of_which_Kumagai_Oba_correction_eV": 1.038, "nearest_atoms": ["Cl 0.39 0.87 -0.81", "Hf -0.39 -0.87 0.81", "O -0.46 -2.32 2.16", "O -2.29 -0.70 0.20", "O 0.04 -2.29 -0.55", "O 1.65 -0.72 1.32", "O -0.46 0.88 2.03", "Ga -0.61 0.81 -2.90", "Ga -0.35 2.53 0.79"], "next_state_found": {"method": "HSE06", "higher_by_eV": {"HSE06": 0.07}, "net_spin_μB": 0, "structure": "One Cl lies 0.40 Å from a 3-fold site of O, with 2 Ga at 2.40 to 2.41 Å, 1 Hf at 2.65 Å and 9 O at 2.93 to 3.10 Å. One Hf lies between the sites, with 6 O at 1.95 to 2.37 Å and 1 Cl at 2.65 Å. A 4-fold site of Ga is empty, 1.53 Å from the Cl and 1.11 Å from the Hf. Those two atoms are 2.65 Å apart."}}, {"method": "HSE06", "charge": 1, "stable_for_fermi_levels_eV": null, "net_spin_μB": 1, "structure": "One Ga lies between the sites, with 3 O at 1.78 to 2.02 Å and 1 Ga at 2.51 Å. One Cl lies 0.39 Å from a 3-fold site of O, with 2 Ga at 2.35 to 2.37 Å, 8 O at 2.92 to 3.01 Å and 1 Hf at 2.95 Å. One Hf lies between the sites, with 6 O at 1.98 to 2.23 Å and 1 Cl at 2.95 Å. A 4-fold site of Ga is empty, 4.40 Å from the Ga, 1.55 Å from the Cl and 1.41 Å from the Hf. A 4-fold site of Ga is empty, 1.21 Å from the Ga, 5.15 Å from the Cl and 2.20 Å from the Hf. The two empty sites are 3.61 Å apart. Its largest moments, in μB, are 0.31 on Ga, 0.12 on Ga and 0.10 on O.", "energy_eV": {"HSE06": -12455.284}, "of_which_Kumagai_Oba_correction_eV": 0.367}, {"method": "HSE06", "charge": 0, "stable_for_fermi_levels_eV": null, "net_spin_μB": 0, "structure": "One Ga lies between the sites, with 3 O at 1.82 to 2.03 Å and 1 Ga at 2.32 Å. One Cl lies 0.39 Å from a 3-fold site of O, with 2 Ga at 2.34 to 2.35 Å, 8 O at 2.92 to 3.01 Å and 1 Hf at 3.03 Å. One Hf lies between the sites, with 6 O at 1.99 to 2.25 Å and 1 Cl at 3.03 Å. A 4-fold site of Ga is empty, 4.48 Å from the Ga, 1.55 Å from the Cl and 1.48 Å from the Hf. A 4-fold site of Ga is empty, 1.33 Å from the Ga, 5.15 Å from the Cl and 2.13 Å from the Hf. The two empty sites are 3.61 Å apart.", "energy_eV": {"HSE06": -12451.293}, "of_which_Kumagai_Oba_correction_eV": 0}], "search": {"charges_tried": [0, 1, 2, 3, 4], "r2SCAN_relaxations_in_the_small_cell": 319, "r2SCAN_relaxations_in_the_main_cell": 30, "HSE06_relaxations": 9}, "host_crystal": {"lattice": "relaxed in r²SCAN", "primitive_cell_Å": ["0.0000 3.0389 0.0000", "-1.3883 0.0000 5.6397", "6.1273 -1.5195 0.0024"], "atoms_Å": ["Ga 0.7000 0.0000 1.6630", "Ga 4.0390 1.5195 3.9792", "Ga 3.9246 0.0000 1.0480", "Ga 0.8144 1.5195 4.5941", "O 1.1667 0.0000 3.4363", "O 3.5723 1.5195 2.2059", "O 2.0360 0.0000 0.3591", "O 2.7030 1.5195 5.2830", "O 5.0319 0.0000 4.2674", "O -0.2929 1.5195 1.3748"], "static_permittivity_in_r2SCAN_xx_yy_zz": [10.2, 10.4, 12.2], "supercells": {"small": {"atoms": 80, "nearest_image_Å": 9.5}, "main": {"atoms": 170, "nearest_image_Å": 12.6, "matrix": [[-2, -2, -1], [-4, 1, 0], [1, -1, -2]], "k_point": [0.23, -0.188, -0.083]}, "large": {"atoms": 340, "nearest_image_Å": 16.3}}}, "notes_on_the_results": {"notes_with_values_in_HSE06_unless_they_name_another_method": ["Cl_O–Hf_Ga(0) has more of the host's atoms off their sites than at +2, so its further carriers may be held by the rearranged host as much as by the defect.", "In HSE06 the host traps a hole by itself, 0.24 eV from the band's edge, so a further one that a defect holds no more than 0.05 eV deeper isn't counted."]}, "run_times": ["search of many r²SCAN relaxations, four at a time, in the small cell, 9 runs (80 atoms): 868 to 2,400 s each on 16 vCPUs (AMD EPYC).", "r²SCAN relaxation, in the main cell, 35 runs: 52 to 355 s each on 8 vCPUs (AMD EPYC, Intel Xeon).", "HSE06 band edges, in the primitive cell (10 atoms): 16 s on 32 vCPUs (AMD EPYC).", "r²SCAN band edges, in the primitive cell, 2 runs (10 atoms): 4 to 44 s each on 32 vCPUs (AMD EPYC).", "HSE06 relaxation, in the main cell, 10 runs: 7 to 15 s each on one H100.", "r²SCAN relaxation, in the large cell: 58 s on 32 vCPUs (AMD EPYC).", "r²SCAN relaxation, in the large cell: 6 s on one H100.", "PBE0 relaxation, in the main cell, 2 runs: 6 to 7 s each on one H100.", "PBE0 band edges, in the primitive cell (10 atoms): 13 s on 32 vCPUs (AMD EPYC)."]}